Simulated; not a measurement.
{"formula": "LaZrNi2Ge2", "space_group": "P-3m1", "property": "surface energy and work function", "of": {"face": "(1 0 -1 1)", "terminations": ["Zr, with Ni at 0.51 Å beneath it as cut", "Ni, with Ge at 0.96 Å beneath it as cut"]}, "method": {"name": "r²SCAN on a slab", "program": "dft", "known_error": "In our r²SCAN tests, work functions were 0.2 eV too low on average and up to 0.7 (37 faces of 16 crystals), and five elements' mean surface energies within 21% of measurement; compounds' are untested."}, "notes": ["The slab has no spin, so any moment that Ni would take up at the face is left out.", "The surface stress is rough: in our test on one face of a metal, it went from 0.8 to 1.9 N/m with the mesh and the thickness.", "The cut breaks 11.8 La–Ni (3.38 Å), 8.8 Zr–Ge (2.86 Å), 8.8 Zr–Ni (2.73 Å), 5.9 La–Ge (3.20 Å), 5.9 Ni–Ge (2.43 Å) and 2.9 La–Zr (3.63 Å) bonds per nm², for the two new faces together.", "The slab's two sides differ, so its energy and stress are their means, and any pair of numbers is in the order of the terminations.", "The slab is bare and stoichiometric. A learned potential (PET-OMat) chose its cut and starting positions, from which r²SCAN relaxed it, with its middle held. A reconstruction may have been missed, and no other thickness was tried."], "values": {"mean_surface_energy_J_per_m2": 1.61, "work_function_eV": [3.08, 3.61], "mean_tensile_surface_stress_averaged_over_directions_N_per_m": 0.7, "outer_atoms_move_out_from_slab_middle_A": [{"Zr": -0.27}, {"Ni": -0.47}]}, "structure": {"cell": {"a": 4.191, "c": 7.251}, "sites": [["La", "1a", 0, 0, 0], ["Zr", "1b", 0, 0, 0.5], ["Ni", "2d", "1/3", "2/3", 0.3251], ["Ge", "2d", "1/3", "2/3", 0.7113]], "relaxed_in": "r²SCAN", "starting_structure": "a calculated one from the Alexandria database", "slab": {"atoms": 30, "thickness_A": 16.2, "surface_cell": {"a": 4.19, "b": 8.37, "gamma": 75.5}}}, "ground_state": {"method": "r²SCAN", "program": "dft", "energy_above_hull_meV_per_atom": 1, "magnetic_order": "none"}, "notes_on_the_results": {"notes": ["Another cut of this face gives 1.56 J/m²."]}, "run_times": {"this_property": ["The learned potential PET-OMat, first guess at the structure, which DFT may not use (6 atoms): 8 s on 4 vCPUs (AMD EPYC).", "The learned potential PET-OMat, screening and relaxations of candidate slabs, 3 runs (at most 112 atoms): from 42 s (1 face) to 3.9 min (12 faces) on 16 vCPUs (AMD EPYC), summing to 5.5 min.", "r²SCAN relaxation in a fixed cell, 5 runs (cell with vacuum): from 12 s (12 atoms, 81 k-points, 6 steps) to 2.2 min (60 atoms, 27 k-points, 7 steps) on 16 vCPUs (AMD EPYC), summing to 5.6 min.", "r²SCAN single point, 4 runs: from 12 s (6 atoms, 1,521 k-points) to 2.1 min (6 atoms, 1,872 k-points) on 4 vCPUs, summing to 5.3 min.", "r²SCAN single point, 6 runs: from 18 s (12 atoms, 936 k-points) to 93 s (12 atoms, 1,040 k-points) on 16 vCPUs, summing to 6.2 min.", "Together these used 5.0 vCPU-hours.", "These runs were for 5 cuts of its faces together."]}}